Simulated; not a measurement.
{"material": "amorphous Al₅₀B₅₀ oxynitride with 23% N", "family": "silicate glasses and oxynitrides", "design": {"base": "Al", "second": "B", "second_percent": 50, "third": null, "third_percent": 0, "fourth": null, "fourth_percent": 0, "nitrogen": 23}, "nominal_atomic_percent": {"Al": 21.32, "B": 21.32, "N": 13.19, "O": 44.17}, "method": "One cell of this glass, which learned potentials quenched from the melt and DFT then relaxed. One cell's values scatter about the glass's. Springs kept the hot anions from pairing. So fast a quench leaves more disorder than a real glass has, and the composition may really crystallise or unmix. VASP then calculated the cells in r²SCAN+rVV10 at one k-point, without spin. A cell counts as relaxed if no force is over 0.15 eV/Å. A learned potential proposes how the ions follow a strain or a field, and directions in which it slides are pinned. That can leave one cell's modulus a fifth too high. The moduli are Voigt's averages, an upper bound. Neighbours are counted within 1.32 times the cation's usual distance to its three nearest anions, and their means are over the cations. The mean bond length averages each kind of bond's median. The formation energy is from the elements' crystals and molecules, whose runs had their own cutoff and k-meshes, with no correction. The electrons' responses are plain r²SCAN's. The spectrum is of independent electrons on a finer mesh, with the empty bands raised by HSE06's shift. Tauc's line is fitted where α is 30,000 to 200,000 per cm, and no gap is given where it ends well below the cells' lowest transitions. The index is at 633 nm, from ε∞ in a finite field, with that spectrum's dispersion.", "check_against_measurements": {"summary": "Against measurements on dense films and bulk glasses of oxides and oxynitrides, this method's mean error, and its root-mean-square error in a change, were: density 1% low and 5% (45 cases); Young's modulus 18% low and 21% (29 cases); index 1% high and 3% (34 cases); dielectric constant κ 3% low and 37% (76 cases); Tauc gap 13% low and 23% (31 cases, and 1 with no value). Over amorphous materials of all sorts, they were 1% high and 2% for 50 bond lengths, and 1% high and 13% for 53 coordination numbers. No formation energy or thermal conductivity was compared.", "properties": {"density": {"bar": "met", "least_change_taken_as_resolved": "12%"}, "Young's modulus": {"bar": "missed, with an error in a change of 21% (23% among films), against a bar of 11% and 64% for predicting no change", "least_change_taken_as_resolved": "26%"}, "refractive index": {"bar": "missed, with an error in a change of 4.1% among films, against a bar of 3.5% and 19% for predicting no change", "least_change_taken_as_resolved": "7%"}, "dielectric constant κ": {"bar": "missed, with an error in a change of 37% (45% among films), against a bar of 15% and 90% for predicting no change", "least_change_taken_as_resolved": "57%"}, "Tauc gap": {"bar": "missed, with an error in a change of 23%, against a bar of 9% and 39% for predicting no change", "least_change_taken_as_resolved": "26%"}, "mean bond length": {"bar": "missed, with an error in a change of 2.7% among films, against a bar of 2% and 22% for predicting no change", "least_change_taken_as_resolved": "4%"}, "mean coordination number": {"bar": "missed, with an error in a change of 13% (15% among films), against a bar of 10% and 69% for predicting no change", "least_change_taken_as_resolved": "17%"}}}, "atoms_in_the_cell": {"Al": 21, "B": 22, "N": 13, "O": 45}, "density_g_per_cm3": 2.505, "youngs_modulus_gpa": 108.664, "mean_coordination": 3.744, "mean_bond_length_angstrom": 1.646, "formation_energy_ev_per_atom": -2.405, "bulk_modulus_gpa": 90.138, "shear_modulus_gpa": 41.824, "failures": [], "structure_from_the_learned_potential": {"cubic_cell_side_angstrom": 10.438, "positions_angstrom": {"Al": [[4.803, 4.477, 1.697], [1.871, 9.076, 0.6], [2.568, 9.47, 3.6], [5.129, 10.135, 2.374], [8.874, 9.067, 7.949], [2.024, 5.03, 5.58], [9.053, 2.998, 8.285], [1.911, 4.051, 0.67], [6.196, 7.064, 8.276], [3.17, 2.047, 2.558], [4.024, 2.846, 6.357], [6.231, 2.441, 3.437], [8.783, 5.659, 7.116], [4.05, 8.891, 8.918], [9.561, 3.688, 5.259], [0.078, 1.686, 1.036], [5.376, 0.107, 4.948], [7.644, 2.567, 0.44], [5.734, 5.47, 6.145], [2.161, 6.573, 2.798], [6.134, 7.104, 0.574]], "B": [[6.188, 9.351, 7.068], [1.927, 0.726, 5.014], [1.818, 3.349, 8.317], [8.276, 0.553, 1.802], [6.315, 5.987, 3.271], [7.045, 3.335, 6.074], [3.783, 0.667, 0.169], [7.463, 8.776, 1.659], [0.896, 2.405, 6.34], [0.207, 4.925, 9.3], [8.804, 2.737, 2.807], [3.292, 6.687, 7.571], [0.084, 6.007, 1.129], [4.578, 2.99, 10.343], [10.212, 9.587, 10.132], [6.625, 4.398, 9.791], [10.153, 7.239, 9.487], [9.492, 0.868, 6.696], [8.437, 6.722, 2.258], [0.139, 6.722, 5.055], [4.285, 4.59, 3.936], [0.283, 9.292, 5.66]], "N": [[5.557, 5.445, 4.31], [9.8, 9.919, 6.588], [3.21, 9.935, 10.068], [3.999, 0.812, 1.57], [10.156, 5.953, 10.205], [1.388, 4.181, 9.435], [5.86, 3.583, 0.303], [0.423, 8.317, 10.087], [9.267, 1.448, 2.373], [1.481, 9.815, 5.085], [2.218, 8.292, 2.258], [4.601, 3.293, 3.1], [8.275, 3.863, 6.583]], "O": [[9.413, 7.316, 8.279], [0.874, 3.744, 5.703], [2.063, 1.7, 5.96], [1.314, 5.506, 1.553], [1.31, 6.209, 4.375], [6.584, 9.723, 5.852], [2.994, 7.581, 8.502], [6.165, 0.682, 3.408], [9.471, 3.632, 3.542], [2.406, 0.963, 3.72], [7.517, 3.132, 2.288], [9.751, 5.771, 5.586], [5.384, 7.885, 9.669], [9.069, 9.859, 9.509], [7.315, 0.903, 0.906], [6.098, 8.799, 1.619], [5.772, 5.981, 1.913], [0.532, 0.048, 0.51], [4.338, 9.474, 3.88], [5.751, 3.731, 6.617], [4.209, 1.815, 9.816], [3.545, 4.242, 5.154], [7.063, 2.617, 4.938], [10.327, 8.003, 5.254], [7.868, 7.47, 1.169], [7.113, 6.256, 6.97], [7.119, 8.656, 7.881], [7.638, 6.431, 3.314], [1.614, 2.577, 1.587], [3.047, 3.384, 7.74], [3.637, 3.94, 0.451], [9.822, 4.707, 8.231], [9.437, 2.552, 10.304], [9.732, 6.399, 2.192], [4.913, 9.434, 7.504], [2.333, 6.073, 6.87], [3.472, 5.361, 2.909], [7.569, 3.606, 9.236], [4.702, 6.409, 7.306], [8.385, 9.614, 2.09], [4.595, 1.435, 5.633], [8.707, 1.365, 7.677], [0.78, 2.573, 7.784], [10.094, 1.829, 5.802], [6.539, 5.78, 9.689]]}}, "structure_relaxed_by_dft": {"cubic_cell_side_angstrom": 10.419, "positions_angstrom": {"Al": [[4.792, 4.473, 1.691], [1.865, 9.064, 0.596], [2.559, 9.448, 3.598], [5.108, 10.11, 2.372], [8.85, 9.051, 7.929], [2.026, 5.016, 5.565], [9.066, 2.989, 8.275], [1.916, 4.057, 0.676], [6.172, 7.045, 8.267], [3.161, 2.038, 2.562], [4.021, 2.841, 6.363], [6.234, 2.441, 3.419], [8.765, 5.657, 7.104], [4.023, 8.859, 8.902], [9.549, 3.7, 5.238], [0.093, 1.686, 1.036], [5.373, 0.112, 4.946], [7.629, 2.558, 0.416], [5.711, 5.448, 6.147], [2.175, 6.563, 2.792], [6.123, 7.091, 0.578]], "B": [[6.174, 9.319, 7.056], [1.919, 0.711, 5.022], [1.795, 3.353, 8.306], [8.272, 0.555, 1.81], [6.317, 5.984, 3.279], [7.048, 3.321, 6.066], [3.763, 0.666, 0.15], [7.452, 8.771, 1.657], [0.882, 2.396, 6.32], [0.194, 4.926, 9.297], [8.799, 2.744, 2.791], [3.264, 6.651, 7.583], [0.1, 6.032, 1.135], [4.573, 2.989, 10.31], [10.195, 9.572, 10.107], [6.623, 4.387, 9.758], [10.133, 7.233, 9.465], [9.46, 0.864, 6.673], [8.437, 6.737, 2.268], [0.137, 6.704, 5.034], [4.298, 4.571, 3.932], [0.263, 9.268, 5.641]], "N": [[5.56, 5.432, 4.31], [9.771, 9.897, 6.572], [3.178, 9.928, 10.02], [3.988, 0.807, 1.552], [10.135, 5.961, 10.2], [1.381, 4.182, 9.424], [5.853, 3.57, 0.286], [0.433, 8.306, 10.061], [9.264, 1.451, 2.374], [1.47, 9.78, 5.08], [2.224, 8.281, 2.246], [4.598, 3.277, 3.092], [8.269, 3.86, 6.568]], "O": [[9.397, 7.305, 8.248], [0.88, 3.732, 5.674], [2.056, 1.683, 5.971], [1.326, 5.51, 1.549], [1.323, 6.204, 4.368], [6.595, 9.736, 5.859], [2.972, 7.527, 8.538], [6.147, 0.685, 3.398], [9.465, 3.647, 3.52], [2.408, 0.952, 3.724], [7.507, 3.132, 2.26], [9.737, 5.744, 5.567], [5.35, 7.858, 9.664], [9.044, 9.84, 9.491], [7.318, 0.895, 0.896], [6.086, 8.784, 1.623], [5.792, 5.954, 1.91], [0.535, 0.051, 0.517], [4.334, 9.454, 3.89], [5.741, 3.713, 6.621], [4.191, 1.817, 9.784], [3.552, 4.232, 5.159], [7.057, 2.623, 4.916], [10.277, 7.982, 5.226], [7.865, 7.469, 1.163], [7.091, 6.236, 6.963], [7.1, 8.632, 7.882], [7.633, 6.455, 3.324], [1.617, 2.58, 1.59], [3.025, 3.384, 7.726], [3.633, 3.946, 0.442], [9.792, 4.715, 8.228], [9.433, 2.552, 10.286], [9.74, 6.436, 2.206], [4.883, 9.351, 7.466], [2.306, 6.062, 6.857], [3.482, 5.356, 2.903], [7.564, 3.584, 9.203], [4.676, 6.379, 7.308], [8.372, 9.599, 2.114], [4.593, 1.425, 5.652], [8.682, 1.368, 7.659], [0.742, 2.582, 7.768], [10.064, 1.824, 5.769], [6.556, 5.776, 9.673]]}}, "run_times": ["melt and quench on the learned potential PET-MAD-S 1.6 (with VASP's single points, to correct its pressure), 6 runs (101 to 103 atoms): 6,240 to 7,419 s each on 4 vCPUs (AMD EPYC).", "r²SCAN+rVV10 relaxation in VASP, 6 runs (101 to 103 atoms): 210 to 374 s each on 16 vCPUs (AMD EPYC, Intel Xeon).", "r²SCAN response to a field in VASP, 4 runs (101 to 103 atoms): 415 to 1,169 s each on 16 vCPUs (AMD EPYC, Intel Xeon).", "r²SCAN+rVV10 force constants in VASP, 4 runs (101 to 103 atoms): 338 to 558 s each on 16 vCPUs (AMD EPYC, Intel Xeon).", "r²SCAN+rVV10 elastic constants in VASP, 6 runs (101 to 103 atoms): 557 to 773 s each on 16 vCPUs (AMD EPYC, Intel Xeon).", "HSE06 levels in VASP, 4 runs (101 to 103 atoms): 90 to 123 s each on 16 vCPUs (AMD EPYC, Intel Xeon).", "r²SCAN optical spectrum in VASP, 4 runs (101 to 103 atoms): 359 to 457 s each on 16 vCPUs (AMD EPYC, Intel Xeon)."]}